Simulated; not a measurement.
{"formula": "NaSCN·2H2O", "space_group": "P-1", "property": "band gap under pressure", "method": {"name": "r²SCAN+rVV10, from cells of slightly less and more volume with the shape and atoms relaxed, at 0 K", "program": "dft", "known_error": "In our tests of r²SCAN on nine mostly stiff crystals without moments, the gap's dE/d ln V was on average 1.0 eV from the measured one and its dE/dP 7 meV per GPa, though a soft crystal's error per GPa can be many times that."}, "notes": ["Its molecules, chains or layers are only weakly bound to one another, so the modulus, and any slope per GPa, is rough.", "The remaining notes are on the crystal's structure and ground state.", "The gap in r²SCAN+rVV10 is typically 20 to 30% too narrow, by our tests."], "caution": "Some of these results are doubtful; see the notes after them.", "values": {"gap_slope_with_pressure_meV_per_GPa": null, "gap_slope_with_log_volume_eV": null, "least_direct_gap_slope_with_log_volume_eV": null, "hydrostatic_bulk_modulus_GPa": 18.6}, "structure": {"cell": {"a": 6.576, "b": 6.618, "c": 11.693, "alpha": 98.12, "beta": 91.23, "gamma": 103.57}, "sites": [["Na", "2i", 0.0682, 0.1058, 0.1503], ["Na", "2i", 0.2262, 0.4021, 0.4384], ["C", "2i", 0.1057, 0.4788, 0.7142], ["C", "2i", 0.4794, 0.9129, 0.2358], ["O", "2i", 0.0204, 0.0583, 0.3486], ["O", "2i", 0.1784, 0.1752, 0.963], ["O", "2i", 0.3308, 0.3943, 0.2415], ["O", "2i", 0.4869, 0.7198, 0.4984], ["N", "2i", 0.0377, 0.3945, 0.6212], ["N", "2i", 0.4178, 0.0195, 0.6774], ["H", "2i", 0.0409, 0.9266, 0.3687], ["H", "2i", 0.1318, 0.9606, 0.6504], ["H", "2i", 0.172, 0.3056, 0.9346], ["H", "2i", 0.3138, 0.5117, 0.2036], ["H", "2i", 0.3246, 0.1701, 0.9565], ["H", "2i", 0.4521, 0.8185, 0.5609], ["H", "2i", 0.4807, 0.1983, 0.5648], ["H", "2i", 0.4708, 0.3801, 0.2219], ["S", "2i", 0.2001, 0.598, 0.8434], ["S", "2i", 0.3392, 0.8143, 0.1159]], "relaxed_in": "r²SCAN+rVV10", "starting_structure": "a calculated one from the Materials Cloud three-dimensional crystals database, as copied in the data set Massive Atomic Diversity"}, "ground_state": {"method": "r²SCAN+rVV10", "program": "dft", "energy_above_hull_meV_per_atom": 90, "band_gap_eV": 4.85, "magnetic_order": "none"}, "notes_on_the_results": {"notes": ["With 2% less and more volume (steps of 0.02 in ln V), and the shape and atoms relaxed, the pressure changes by +0.39 and −0.35 GPa, which is a bulk modulus of 18.6 GPa. Each 1% of volume changes a by 0.38%, b by 0.32% and c by 0.29%, and the angles too.", "The r²SCAN+rVV10 gap changes by +34 meV when squeezed and by −44 meV when stretched. Those make no single slope. The squeezed side alone gives a dE/d ln V of −1.69 eV and the stretched side −2.20, and neither counts as a result.", "The least direct gap changes by +10 meV when squeezed and by −19 meV when stretched. Those make no single slope. The squeezed side alone gives a dE/d ln V of −0.48 eV and the stretched side −0.96, and neither counts as a result."]}, "run_times": {"this_property": ["r²SCAN+rVV10 relaxation in a fixed cell, 11 runs (40 atoms, 100 k-points): from 15 s (2 steps) to 79 s (3 steps) on 16 vCPUs, summing to 7.7 min.", "r²SCAN+rVV10 single point with band energies, 3 runs (40 atoms, 24 k-points): from 15 s (bands at 64 k-points) to 31 s (bands at 63 k-points) on 16 vCPUs, summing to 61 s.", "Together these used 2.3 vCPU-hours."]}}